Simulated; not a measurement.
{"formula": "CsErSnI6", "space_group": "P312", "property": "relaxed structure and formation energy", "method": {"name": "r²SCAN+rVV10", "program": "our DFT code"}, "notes": ["A learned potential took the relaxation's first steps, and DFT finished it. No distortion of lower symmetry was looked for, except any that an order of spins or orbitals brings, so the crystal may be unstable against one.", "The values with spin–orbit coupling rest on a further run, with no atom moved. All the others leave it out. In our tests on six compounds, our DFT code and VASP differed by 0.01 eV per atom on average in the coupling's effect on the formation energy.", "The hull is built from a list of measured and predicted phases of these elements, in the same method. Most of those were relaxed by a learned potential and then loosely by DFT, which in a few left the potential's cell as it was.", "Our list of phases has no other structure of this formula, so none was compared.", "Er is calculated as trivalent, with its 4f electrons held in the core, so their moment and levels are left out. Its PAW file is pslibrary's, regenerated with an added f projector that was set by agreement with VASP.", "Holding 4f in the core leaves false steps in formation energy from one lanthanide to the next. The energy above the hull mostly cancels these steps. A frozen 4f shell overstates the lanthanides' contraction. In our r²SCAN tests against measured cells, insulators' volumes were typically 2% too large with Pr or Nd and 1 to 2% too small with Dy to Tm, against 0.5% too large with Y, La or Lu.", "The gap in r²SCAN+rVV10 is usually too narrow, but the 4f levels that are left out, above all Pr's and Tb's, can really lie inside a wide gap, and make the real one narrower still.", "With spin–orbit coupling a gap in r²SCAN+rVV10 is usually too narrow, so it needn't be nearer the real one than the gap without.", "Its values with spin–orbit coupling are our DFT code's without it, plus the changes that VASP finds in r²SCAN, since our DFT code can't add it with our PAW files that hold 4f electrons in the core."], "values": {"formation_energy_eV_per_atom": -1.261, "energy_above_hull_meV_per_atom": 46, "band_gap_eV": 3.07, "gap_is_direct": true, "least_direct_gap_eV": 3.07, "density_g_per_cm3": 4.43, "volume_Å3_per_atom": 49.12, "magnetic_order_without_4f_moments": "none", "formation_energy_with_spin_orbit_eV_per_atom": -1.24, "band_gap_with_spin_orbit_eV": 2.8, "least_direct_gap_with_spin_orbit_eV": 2.8, "dimensions_of_bonding": 3, "is_polar": false, "nearest_neighbours_Å": {"Er–I": 3.0, "Sn–I": 3.16, "Cs–I": 3.75}, "neighbours": {"Cs": "6 I at 3.75 Å [CsI₆ octahedron]", "Er": "6 I at 3.00 Å [ErI₆ octahedron, angles 85 to 99°]", "Sn": "6 I at 3.16 Å [SnI₆ octahedron, angles 80 to 99°]", "I": "1 Er at 3.00 Å, 1 Sn at 3.16 Å and 1 Cs at 3.75 Å"}, "lowest_mixture_of_other_formulas": [{"formula": "CsSnI3", "space_group": "Pnma", "share_of_atoms": 0.556, "formation_energy_eV_per_atom": -1.071, "structure_is_from": "the Materials Project"}, {"formula": "ErI3", "space_group": "R-3", "share_of_atoms": 0.444, "formation_energy_eV_per_atom": -1.603, "structure_is_by_analogy": true}], "energy_above_that_mixture_meV_per_atom": 46}, "structure": {"cell": {"a": 8.024, "c": 7.928}, "sites": [["Cs", "1a", 0, 0, 0], ["Er", "1d", "1/3", "2/3", 0.5], ["Sn", "1f", "2/3", "1/3", 0.5], ["I", "6l", 0.0151, 0.3868, 0.275]], "relaxed_in": "r²SCAN+rVV10", "before_relaxation": {"source": "a calculated one from the Alexandria database", "space_group": "P312", "cell": {"a": 8.106, "c": 8.531}, "sites": [["Cs", "1a", 0, 0, 0], ["Er", "1d", "1/3", "2/3", 0.5], ["Sn", "1f", "2/3", "1/3", 0.5], ["I", "6l", 0.0166, 0.3811, 0.2919]]}}, "notes_on_the_results": {"notes": ["Through its 6 I, Er shares edges with 3 Sn. Through its 6 I, Sn shares edges with 3 Er. That count leaves out Cs.", "The formation energy is relative to bcc Cs, hcp Er (taken without spin, though weak 5d moments would lower that metal by about 20 meV per atom in r²SCAN with 4f frozen), grey Sn and solid I₂.", "No moments survive from a start with parallel spins.", "The band gap is direct, at a point near k = (0.66, −0.33, 0.29). Here k is in the reciprocal axes of the conventional cell.", "In VASP's r²SCAN, the gap with spin–orbit coupling is 2.83 eV, against 3.10 eV without it. Its band edges weren't searched for again with spin–orbit coupling, so its gap with that may be too wide."], "on_the_method": {"known_error": "On compounds with a large volume per atom in our tests, it missed measured formation enthalpies by 0.06 eV per atom and volumes by 1.7% on average. Its competing phases and elements may have used any of our builds. Put on one zero, their energies agreed within 0.13 meV per atom in nine of ten, but about one magnetic run in fifty ended in another state."}}, "run_times": {"relaxation_and_ground_state": ["The learned potential PET-OMat, first guess at the structure, which DFT may not use (9 atoms): 6 s on 4 vCPUs (AMD EPYC).", "Our DFT code, r²SCAN+rVV10 single point (9 atoms, 3×3×3 k-mesh, spin-polarised): 41 s on 4 vCPUs (Intel Xeon).", "Our DFT code, r²SCAN+rVV10 relaxation, 2 runs (9 atoms, 3×3×3 k-mesh): 19 s (2 steps) and 79 s (9 steps) on 4 vCPUs (Intel Xeon).", "Our DFT code, r²SCAN+rVV10 relaxation (9 atoms, 5×5×5 k-mesh, 2 steps): 12 s on 16 vCPUs (Intel Xeon).", "Our DFT code, r²SCAN+rVV10 single point with band energies, 2 runs (9 atoms, 3×3×3 k-mesh): 12 s (bands at 40 k-points) and 23 s (bands at 63 k-points) on 16 vCPUs (Intel Xeon).", "Our DFT code, r²SCAN+rVV10 single point with band energies (9 atoms, 3×3×3 k-mesh, bands at 14 k-points): 31 s on 4 vCPUs (Intel Xeon)."]}}